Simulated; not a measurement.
{"formula": "Sm2Ru5Ga9", "space_group": "I4/mmm", "property": "Mössbauer parameters", "of": {"nucleus": "99Ru"}, "method": {"name": "r²SCAN", "program": "our DFT code", "known_error": "In our tests its isomer shifts missed 11 measured ones by 0.06 mm/s on average, of a range of 1.9."}, "notes": ["The parameters are for atoms at rest. Velocities are for the γ ray of 89.4 keV. The coupling is eQVzz, for the excited level's tabulated quadrupole moment Q of +231 mb (Stone, IAEA, INDC(NDS)-0833, 2021). A site's number counts its element's sites in the structure's order.", "The isomer shift is against Ru metal, from the density at the nucleus by a straight line that is fitted to the measured shifts of 11 sites. Four of those are complex ions, which we calculated in salts of our own choice. We haven't compared this nucleus's calculated couplings with measured ones. Any hyperfine field from the 4f moments of Sm is left out.", "The remaining notes are on the crystal's structure and ground state.", "Sm is calculated as trivalent, with its 4f electrons held in the core, so their moment and levels are left out. Its PAW file is pslibrary's, regenerated with an added f projector that was set by agreement with VASP."], "values": {"sites": {"Ru1": {"isomer_shift_mm_per_s": -0.39, "quadrupole_coupling_mm_per_s": 0.11, "Vzz_1e21_V_per_m2": 1.47, "asymmetry": 0, "Vzz_axis": "along c"}, "Ru2": {"isomer_shift_mm_per_s": -0.56, "quadrupole_coupling_mm_per_s": -0.55, "Vzz_1e21_V_per_m2": -7.16, "asymmetry": 0, "Vzz_axis": "along c"}, "Ru3": {"isomer_shift_mm_per_s": -0.66, "quadrupole_coupling_mm_per_s": -0.35, "Vzz_1e21_V_per_m2": -4.58, "asymmetry": 0, "Vzz_axis": "along c (towards a neighbouring Ga)"}}, "mean_isomer_shift_mm_per_s": -0.56}, "structure": {"cell": {"a": 6.156, "c": 13.508}, "sites": [["Sm", "4c", 0, 0.5, 0], ["Ru", "2a", 0, 0, 0], ["Ru", "4d", 0, 0.5, 0.25], ["Ru", "4e", 0, 0, 0.3212], ["Ga", "2b", 0, 0, 0.5], ["Ga", "16m", 0.2085, 0.2085, 0.1507]], "relaxed_in": "r²SCAN", "starting_structure": "a measured one from the Crystallography Open Database"}, "ground_state": {"method": "r²SCAN", "program": "our DFT code", "energy_above_hull_meV_per_atom": 0, "magnetic_order_without_4f_moments": "none"}, "notes_on_the_results": {"notes": ["By Löwdin's projections, Ru1's d orbitals hold 7.41 electrons, and dxy + dx²−y² − (dxz + dyz)/2 − dz² is +0.02, with z along the axis of Vzz; Ru2's d orbitals hold 7.51 electrons, and dxy + dx²−y² − (dxz + dyz)/2 − dz² is −0.15, with z along the axis of Vzz; Ru3's d orbitals hold 7.46 electrons, and dxy + dx²−y² − (dxz + dyz)/2 − dz² is −0.18, with z along the axis of Vzz. These counts move charge from anions to cations, so they compare only between sites with like neighbours, and to about 0.03 electron. A positive imbalance makes Vzz more positive, but uneven p orbitals, which aren't counted, often outweigh it."]}, "run_times": {"this_property": ["Our DFT code, r²SCAN single point with electric field gradients (16 atoms, 864 k-points): 23 s on 16 vCPUs (AMD EPYC).", "Our DFT code, r²SCAN single point with electric field gradients (16 atoms, 392 k-points): 44 s on 4 vCPUs (AMD EPYC).", "Our DFT code, r²SCAN single point (16 atoms, 392 k-points): 66 s on 4 vCPUs (AMD EPYC).", "Together these used 13 vCPU-minutes."]}}